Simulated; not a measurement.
{"defect": "a dangling bond on C, backed by three Si", "passivant": "Cl", "place": "0.9 Å into the 4H-SiC from interface 2, the C face, (000-1), of 4H-SiC under SiO₂", "stack": "SiO₂ on the polar faces of 4H-SiC", "series": ["one dangling bond's passivants (at H186, a dangling bond on C, backed by three Si) in a stack of SiO₂ on the polar faces of 4H-SiC, by the passivant", "Cl on the dangling bonds in a stack of SiO₂ on the polar faces of 4H-SiC"], "model": "The clean cell has 282 atoms and is 11.1 × 11.1 Å in the plane. It repeats 15 Å of 4H-SiC and 11 Å of amorphous SiO₂, with no vacuum. In the plane the 4H-SiC has r²SCAN's lattice constant (a = 3.078 Å). The film is one small, fully bonded network of about 2.2 g/cm³, which stands in for the glass. Interface 1 has 11 Si–O bonds to the film, with one C adatom on three Si. Interface 2 has eight C–Si and three C–O bonds to the film. The cell is one of 48 networks that were annealed by switching bonds under a model of springs, with eight H atoms on chosen sorts of site. The learned potential PET-MAD relaxed the lowest, and r²SCAN chose among eight for a low energy, a clean gap, a small field in the channel and a usual density. The cell was aged until 47 anneals and pushes with PET-MAD proposed nothing that r²SCAN put 0.01 eV lower. r²SCAN then relaxed its atoms and its period. A real interface has many local structures, and this is only one.", "method": "Plane-wave PAW DFT in our DFT code, with waves that fade out about a cutoff of 510 eV and end at 561, the one k-point (¼, ¼, ¼) and 0.01 eV of Gaussian smearing. The meta-GGA r²SCAN and the screened hybrid HSE06 each relaxed all the atoms, at a fixed lattice. The learned potential PET-MAD, which knows no charge, relaxed 12 starts of the bare defect and 40 with the passivant, and proposed their forms. Rough neutral single points, and then the relaxed states' orbitals, suggested which charges could be stable with the Fermi level between about -1.6 and 4.7 eV on HSE06's scale below. No charge past ±4 was tried, nor past ±2 in a cell that differs from the clean one only by an O atom or an added H. r²SCAN relaxed the likeliest forms, and any that were built by rule, with the charge +1, 0 or −1 when bare and 0 with the passivant. In each charge that the passivated one held, it also relaxed any new form among the lowest two that another learned potential found from those forms and 32 or more distortions. For the passivated defect that search had two rounds, whose starts and forms are counted together, repeats included. The second had more and other distortions, and handed up to twice as many forms to r²SCAN. HSE06 relaxed the lowest of them, and further starts. Each charge's lowest state was then solved again with a free spin and a search for lower electronic states. A charge counts only if it stays at the defect, and its periodic images are removed by this study's own solution of Komsa and Pasquarello's model for layered dielectrics. The single points are only of the charges that HSE06 holds. So small a cell can't show a shallow level. A layer's band edges are calculated apart, in the same functional on a k-mesh, and lined up by the potential at its inner atoms. They are the bulk material's, and lack a thin layer's confinement, though a monolayer's are those of the lone sheet. A crystal's have r²SCAN's shift from spin–orbit coupling, which nothing else has, and a glass's lie in the tails of its bands. No energy has vibrations or temperature.", "known_errors": "Against 10 measured activation energies of H₂'s reaction with dangling bonds and of the H's loss, with zero-point terms, HSE06 was 0.35 eV off on average (16% of their size). That missed our marks, but beat predicting no change between like cases. The others' mean misses were: HISS 0.36 eV (17%), r²SCAN 0.39 eV (18%). At the Si and Ge of a channel, its barriers counted from H₂ in the gas were on average 0.33 eV too low (21%), and its energies to free an H atom 0.48 eV too high (18%). Some of the measured barriers count from H₂ dissolved in the oxide, which could move that first error by 0.1 eV (6%) either way. Those are all in Si, SiGe, SiC or SiO₂, and no other material's, passivant's or step's energy was checked. r²SCAN's anharmonic X–H stretches were on average 2.6% from 12 measured ones, some of them on free surfaces. That failed our check, as it did no better between like cases than predicting no change. Against 10 measured levels of dangling bonds at Si and SiC under SiO₂, HSE06 was 0.58 eV off on average (28% of the gap). That failed our check, as it did no better between like cases than predicting no change. On Si its +1/0 levels were on average 0.31 eV too low (28%), and its 0/−1 levels 0.13 eV too high (12%). On SiC those of a C adatom over a second-layer C, which may not be the measured centre, were 2.01 eV too high (62%). On the hollow site, which was tried afterwards, its +1/0 level was 0.43 eV too low (13%), and its 0/−1 level 0.92 eV too high (28%). Against 46 measured levels of main-group defects in bulk crystals, placed in the middle of such stacks' channels, HSE06 gave a value for 43, and was 0.13 eV off on average (7% of the gap). That missed our marks, but beat predicting no change between like cases. Against 24 measured levels of transition metals placed likewise, HSE06 was 0.18 eV off on average (13% of the gap). That passed our check. Against 9 measured levels in insulators, which are less surely assigned, HSE06 gave a value for 7, and was 0.54 eV off on average (8% of the insulator's calculated gap), mostly too low. That missed our marks, but beat predicting no change between like cases. Against 36 measured valence offsets at insulators, HSE06 was 0.73 eV off on average (36% of their size), mostly too low. That missed our marks, but beat predicting no change between like cases. HSE06's isotropic hyperfine couplings were a median of 22% from 9 measured ones. That missed our marks, but beat predicting no change between like cases. This stack's HSE06 barrier for holes from 4H-SiC into amorphous SiO₂, at its (0001) face, is 0.64 eV (23%) under the median of 4 laboratories' measurements, which span 1.1 eV. This stack's HSE06 barrier for electrons from the valence edge of 4H-SiC into amorphous SiO₂, at its (0001) face, is 0.72 eV (12%) under one laboratory's measurement. A 4×4 k-mesh moved r²SCAN's formation energies of seven defects by up to 0.03 eV (about 1%) in a stack on Si that is 12 Å wide, and a Si vacancy's by 0.18 eV (about 5%) in one of 11 Å. The search for forms had one round unless the method says two, and it can miss a lower one, above all in a glass. After one round, a harder search put some charge over 0.1 eV lower in r²SCAN in 18 of 70 random defects, by 0.55 eV on average (19% of those formation energies) and up to 1.3. After two, a third round did so in 8 of 50 others, by 0.47 eV on average (23% of those formation energies) and up to 1.0. A state with fewer than two unpaired electrons had our DFT code's light search for lower electronic states, and its standard one lowered none of 180 such states. In 139 defects, VASP's r²SCAN levels on the same structures differed by 0.02 eV on average (0.8% of the first layer's HSE06 gap). In 73 cases drawn at random, a wider search from another seed found a passivated form over 0.1 eV lower in r²SCAN for 21, by up to 3.44 eV (74% of its binding energy). In 69 cases, VASP's r²SCAN binding energy on the same structures differed by 0.03 eV on average (0.5%).", "notes": ["The stack was built round an H atom at this site, so a larger passivant may have less room than one that was there as the insulator grew.", "In each charge the search preferred forms in which the passivant stays as a cap on that atom. One with other bonds can be lower.", "Bare: At a level outside the gap of 4H-SiC, one of the two charges would in time give its carrier to those bands. It stays at the defect here, since this thin cell's gap is wider or its own atoms hold it.", "With the passivant: No other charge was run, as no form had an orbital at the defect that could take one in that range. This cell can't show a shallow level."], "conventions": "Edges, levels and orbitals count from each functional's own valence edge of 4H-SiC, where that layer comes nearest to the bare defect. A built-in field makes that edge vary with depth, which moves any energy that changes the charge. A binding energy is what it takes to remove the passivant, and a reaction energy is negative where passivation gives energy off. An energy at an edge or at mid-gap has the Fermi level there in 4H-SiC, and each defect in its lowest held charge. Atoms keep their numbers in the clean stack, added ones follow those, and z runs across the layers. Each near atom is at its periodic image nearest the defect, so a bond may cross the cell's edge. An IAO charge is an atom's charge in our DFT code's intrinsic atomic orbitals.", "band_edges_eV": {"HSE06": {"4H-SiC": {"valence": 0.0, "conduction": 3.13}, "amorphous SiO₂": {"valence": -2.36, "conduction": 5.11}}, "HISS": {"4H-SiC": {"valence": 0.0, "conduction": 3.67}, "amorphous SiO₂": {"valence": -2.67, "conduction": 5.87}}, "TASK": {"4H-SiC": {"valence": 0.0, "conduction": 2.96}, "amorphous SiO₂": {"valence": -2.12, "conduction": 6.38}}, "r²SCAN": {"4H-SiC": {"valence": 0.0, "conduction": 2.6}, "amorphous SiO₂": {"valence": -1.92, "conduction": 4.44}}, "G₀W₀ from HSE06, in the bulk crystal, on HSE06's scale, with no like correction to the defect's levels": {"known_error": "G₀W₀'s edges aren't shown to be better than the hybrids'. It has no vertex terms or vibrations, its gap of Si is 1.41 eV, or 26% over the 1.12 measured at room temperature, and a start from r²SCAN made seven crystals' gaps 6 to 15% narrower.", "4H-SiC": {"valence": -0.68, "conduction": 3.01}}}, "binding_energy_eV": {"against a free Cl atom": {"with both in charge 0": {"HSE06": 0.74, "HISS": 0.71, "r²SCAN": 0.72}, "at the valence edge": {"HSE06": 0.74, "HISS": 0.71, "r²SCAN": 0.72}, "at mid-gap": {"HSE06": 0.74, "HISS": 0.71, "r²SCAN": 0.72}, "at the conduction edge": {"HSE06": -0.53, "HISS": -0.69, "r²SCAN": -0.4}}}, "reaction_energy_at_mid-gap_eV": {"exchanging atoms with Cl₂ molecules": {"HSE06": 0.56, "HISS": 0.5, "r²SCAN": 0.58}, "from HCl, giving off 1/2 H₂": {"HSE06": 1.54, "HISS": 1.52, "r²SCAN": 1.55}}, "effect on the gap of 4H-SiC": {"bare, it has a deep level in the gap; with the passivant, it is neutral across the gap": ["HSE06", "HISS", "r²SCAN"]}, "lowest_held_charges_as_the_Fermi_level_rises_through_that_gap": {"bare": {"HSE06": ["0", "−1"], "HISS": ["0", "−1"], "TASK": ["0", "−1"], "r²SCAN": ["0", "−1"]}, "passivated": {"HSE06": ["0"], "HISS": ["0"], "r²SCAN": ["0"]}}, "charge_transition_levels_eV": {"bare": {"+1/0": {"HSE06": -0.1, "HISS": -0.06, "TASK": -0.25}, "0/−1": {"HSE06": 1.86, "HISS": 2.27, "TASK": 1.53, "r²SCAN": 1.49}}, "passivated": "No deep level was found."}, "agreement_of_the_functionals": {"spread_of_the_binding_energy_at_mid-gap": "0.03 eV, or 4% of HSE06's binding energy", "all_give_the_reaction_with_the_elements_one_sign": true, "all_give_one_effect_on_the_gap": true}, "bare_at_mid-gap_in_HSE06": [{"charge": "0", "net_spin_moment_mu_B": 1, "atoms": [{"atom": "C12", "bonds_angstrom": {"Si27": 1.838, "Si29": 1.843, "Si26": 1.844}, "bond_angles_degrees": [114.8, 115.4, 116.7], "iao_charge": -0.83, "iao_charge_in_the_clean_stack": -1.0}], "largest_move_of_a_host_atom_angstrom": {"within 5 Å": 0.14, "beyond": 0.04}, "hirshfeld_spins": {"C12": 0.6}, "hyperfine_couplings_MHz": [{"atom": "C12", "isotope": "C-13", "isotropic": 98.8, "principal_values": [33.4, 33.5, 229.6]}, {"atom": "Si29", "isotope": "Si-29", "isotropic": 34.2, "principal_values": [33.0, 33.4, 36.2]}, {"atom": "Si27", "isotope": "Si-29", "isotropic": 32.4, "principal_values": [31.2, 31.8, 34.1]}, {"atom": "Si26", "isotope": "Si-29", "isotropic": 31.9, "principal_values": [30.8, 31.2, 33.8]}], "localised_orbitals": [{"eV": 2.34, "spin": "down", "filling": 0.0, "share_on_the_near_atoms": 0.86, "largest_shares": {"C12": 0.55}}], "included_correction_for_periodic_images_eV": 0.0}], "passivated_in_HSE06": [{"charge": "0", "net_spin_moment_mu_B": 0, "atoms": [{"atom": "Cl283", "bonds_angstrom": {"C12": 1.753}, "iao_charge": 0.09}, {"atom": "C12", "bonds_angstrom": {"Cl283": 1.753, "Si27": 1.859, "Si29": 1.87, "Si26": 1.872}, "bond_angles_degrees": [100.2, 103.5, 104.4, 114.2, 114.8, 116.8], "iao_charge": -0.81, "iao_charge_in_the_clean_stack": -1.0}], "new_bonds_angstrom": {"C12–Cl283": 1.75}, "largest_move_of_a_host_atom_angstrom": {"within 5 Å": 0.61, "beyond": 0.27}, "included_correction_for_periodic_images_eV": 0.0, "near_atoms_angstrom": {"Cl283": [-0.05, 0.03, -0.87], "C12": [0.05, -0.03, 0.87], "Si27": [-1.24, 1.23, 1.32], "Si26": [-0.41, -1.79, 1.29], "Si29": [1.81, 0.49, 1.25], "C5": [-0.72, 2.86, 0.54], "O233": [2.19, 0.35, -2.17], "O237": [-2.45, -0.54, -1.92], "Si213": [-0.67, 2.77, -1.38], "O228": [-0.67, -2.47, -1.87], "Si209": [-2.14, -2.01, -1.35], "Si206": [-2.93, 0.83, -1.24], "O263": [0.53, 2.34, -2.38], "O266": [-2.06, 2.06, -1.81], "C42": [-1.23, 1.2, 3.18], "C41": [-0.39, -1.78, 3.15], "C44": [1.79, 0.47, 3.14], "Si210": [1.33, 1.21, -3.2], "O252": [0.15, 0.3, -3.9]}}], "run_times": ["r²SCAN relaxation in our DFT code, 5 runs (281 to 282 atoms): 48 to 178 s each on 16 vCPUs (AMD EPYC, Intel Xeon, Intel Xeon 6975P-C).", "search of the defect's forms with the learned potential PET-MAD, 3 runs (281 to 282 atoms): 208 to 307 s each on 16 vCPUs (Intel Xeon).", "r²SCAN single point with a search for lower states in our DFT code, 5 runs (281 to 282 atoms): 100 to 753 s each on 16 vCPUs (AMD EPYC, Intel Xeon, Intel Xeon 6975P-C).", "r²SCAN rough single points on the proposed forms in our DFT code, 2 runs (281 to 282 atoms): 31 to 82 s each on 16 vCPUs (AMD EPYC, AMD EPYC 9755).", "HSE06 relaxation in our DFT code, 4 runs (281 to 282 atoms): 221 to 911 s each on 16 vCPUs (AMD EPYC, AMD EPYC 9755, Intel Xeon, Intel Xeon 6975P-C).", "HSE06 single point with a search for lower states in our DFT code (282 atoms): 29 s on one H200.", "HSE06 single point with a search for lower states in our DFT code, 3 runs (281 atoms): 785 to 1,143 s each on 32 vCPUs (AMD EPYC 9755, Intel Xeon).", "HISS single point with a search for lower states in our DFT code, 3 runs (281 atoms): 1,065 to 1,212 s each on 32 vCPUs (AMD EPYC 9755).", "HISS single point with a search for lower states in our DFT code (282 atoms): 53 s on one H200.", "TASK single point with a search for lower states in our DFT code, 4 runs (281 to 282 atoms): 84 to 420 s each on 16 vCPUs (AMD EPYC, AMD EPYC 9755, AMD EPYC 9R45, Intel Xeon 6975P-C).", "r²SCAN relaxation in our DFT code, 2 runs (282 atoms): 10 s each on one H100.", "relaxations with a learned potential, and not DFT, 2 runs (282 atoms): 7 to 13 s each on one shared H100.", "r²SCAN single point with a search for lower states in our DFT code (282 atoms): 12 s on one H100.", "HSE06 relaxation in our DFT code (282 atoms): 21 s on one H100.", "HSE06 single point with a search for lower states in our DFT code (282 atoms): 33 s on one H100.", "HISS single point with a search for lower states in our DFT code (282 atoms): 51 s on one H100."]}